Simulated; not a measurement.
{"formula": "SrIr2P2", "space_group": "P3_221", "property": "quasiparticle band gap", "method": {"name": "G₀W₀ from r²SCAN, without phonons or spin–orbit coupling", "program": "dft", "known_error": "In our tests on nine compounds of Fe, Co, Ni, Ru or Pt without moments, whose gaps are under 3 eV, G₀W₀ from r²SCAN missed the measured gap by 0.25 eV on average, and was usually too wide."}, "notes": ["Spin–orbit coupling on Ir can narrow the gap by tenths of an eV or more where its p or d states form a band edge, above all a degenerate one.", "The DFT code gives the quasiparticle levels, and our own scripts extrapolate them in plane waves and k-points and interpolate them onto a denser mesh of k-points.", "Coordinates of k are in the reciprocal axes of the conventional cell.", "The remaining notes are on the crystal's structure and ground state.", "The ground state's two gaps alone don't show whether spin–orbit coupling has inverted the bands."], "caution": "Some of these results are doubtful; see the notes after them.", "values": {"band_gap_eV": 0.48, "gap_type": "direct, or nearly so", "valence_top_at": "near k = (0.25, 0, 0.1)", "conduction_bottom_at": "near k = (0.25, 0, 0.1)", "least_direct_gap_eV": 0.48, "numerical_error_eV": 0.06, "quasiparticle_weight_at_valence_top": 0.75, "quasiparticle_weight_at_conduction_bottom": 0.75, "gap_between_the_same_states_in_r²SCAN_eV": 0.38, "gap_between_the_same_states_with_bare_exchange_eV": 3.3, "band_gap_with_spin_orbit_eV": null}, "structure": {"cell": {"a": 6.729, "c": 7.11}, "sites": [["Sr", "3a", 0.3997, 0, "2/3"], ["Ir", "3a", 0.8707, 0, "2/3"], ["Ir", "3b", 0.4902, 0, "1/6"], ["P", "6c", 0.1232, 0.7839, 0.0422]], "relaxed_in": "r²SCAN", "starting_structure": "a calculated one from the Materials Project"}, "ground_state": {"method": "r²SCAN", "program": "dft", "energy_above_hull_meV_per_atom": 0, "band_gap_eV": 0.38, "band_gap_with_spin_orbit_eV": 0.28, "magnetic_order": "none"}, "notes_on_the_results": {"notes": ["Other k-points, in another valley or along a flat band, lie so near an edge in energy that whether the gap is direct is too close to tell. Taken at face value, the conduction band is 0.01 eV higher at a point near k = (0, 0.3, 0.21) than at a point near k = (0.25, 0, 0.1).", "On 48 k-points, with the screening and the empty bands cut off at 100 eV, G₀W₀'s gap is an unconverged 0.49 eV. Extrapolating the mesh, from 18 and 48 points, changes that by +0.01 eV. Extrapolating the basis, by runs with harder PAW files and cutoffs of up to 260 eV on a coarser mesh, and by a remainder that is fitted to higher cutoffs in small cells, changes it by −0.01 eV. An edge lies between the mesh's points, where the correction is interpolated. The numerical error is about ±0.06 eV, mostly from the basis.", "The gap with spin–orbit coupling isn't given as a value. The coupling leaves r²SCAN with a least direct gap of 0.31 eV, too narrow to rule out an inversion of the bands. Adding its shifts all the same would leave 0.39 eV, which may be far out. If the bands are inverted, the shifts go to the wrong states, and that figure is too wide by about twice r²SCAN's inverted gap."]}, "run_times": {"this_property": ["G₀W₀@r²SCAN quasiparticle energies with their ground state, 3 runs (15 atoms): from 35 s (2×2×2 k-mesh, 714 bands, 100 eV screening cutoff) to 79 s (18 k-points, 714 bands, 100 eV screening cutoff) on 4 vCPUs (AMD EPYC), summing to 2.9 min.", "G₀W₀@r²SCAN quasiparticle energies with their ground state, 2 runs (15 atoms): 22 s (2×2×2 k-mesh, 1,465 bands, 165 eV screening cutoff) and 42 s (48 k-points, 714 bands, 100 eV screening cutoff) on 16 vCPUs (AMD EPYC).", "G₀W₀@r²SCAN quasiparticle energies with their ground state (15 atoms, 2×2×2 k-mesh, 2,777 bands, 260 eV screening cutoff): 31 s on 60 vCPUs (AMD EPYC).", "r²SCAN single point with band energies (15 atoms, 5×5×5 k-mesh, bands at 10 k-points): 15 s on 4 vCPUs (Intel Xeon Platinum 8559C).", "r²SCAN+SOC single point with band energies, 2 runs (15 atoms, 4×4×4 k-mesh): 20 s (bands at 9 k-points) and 24 s (with a search for the band edges over many further k-points) on 16 vCPUs (AMD EPYC).", "r²SCAN single point with band energies, 2 runs (15 atoms): 14 s (4×4×4 k-mesh, bands at 9 k-points) and 18 s (5×5×5 k-mesh, bands at 3 k-points) on 4 vCPUs (AMD EPYC).", "Together these used 74 vCPU-minutes."]}}